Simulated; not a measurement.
{"formula": "Mo3FePtN", "space_group": "P2_13", "property": "magnetic ground state among collinear orders", "method": {"name": "r²SCAN", "program": "dft", "known_error": "On metals of V to Ni other than oxides and halides in our tests, it told rightly whether a magnet has a net moment or is an antiferromagnet in 82 of 96, made strong magnets' net moments 14% too large on average, and gave moments to 13 of 22 that have no magnetic order. Its competing phases and elements may have used any of our builds. Put on one zero, their energies agreed within 0.13 meV per atom in nine of ten, but about one magnetic run in fifty ended in another state."}, "notes": ["The moments are spins alone, and a site's is that within a sphere whose radius is about 0.4 of its atom's shortest bond.", "The values with spin–orbit coupling rest on a further run, with no atom moved and the spins started along c. All the others leave it out.", "Moments that are too large can reverse the polarisation's sign, as they do in iron.", "In our tests r²SCAN made most magnetic metals' net moments too large, a few by over half. A weak moment can be several times too large, and even a large one may not be real."], "caution": "Some of these results are doubtful; see the notes after them.", "values": {"magnetic_order": "ferromagnetic", "kind_of_order_is_decided_in_this_method": true, "net_moment_μB_per_formula_unit": 2.7, "magnetisation_T": 0.4, "site_moments_μB": {"Mo": -0.06, "Fe": 2.95, "Pt": 0.09}, "spin_polarisation_at_fermi_level_percent": -21, "with_spin_orbit": {"sizes_of_spin_moments_μB": {"Fe": 2.93}, "net_spin_moment_μB_per_formula_unit": 2.6}, "without_it_on_the_same_k_points": {"sizes_of_spin_moments_μB": {"Fe": 2.94}, "net_spin_moment_μB_per_formula_unit": 2.6}, "list_of_orders": [{"order": "parallel spins", "energy_meV_per_magnetic_atom": 0}, {"order": "spins opposed in 1/3 of the Fe–Fe pairs at 4.29 Å, 2/3 at 5.59 Å and 2/3 at 6.78 Å", "energy_meV_per_magnetic_atom": 88}, {"order": "spins opposed in half of the Fe–Fe pairs at 4.29 Å, half at 5.59 Å and all at 6.78 Å", "energy_meV_per_magnetic_atom": 124}, {"order": "spins opposed in 2/3 of the Fe–Fe pairs at 4.29 Å, 2/3 at 5.59 Å and none at 6.78 Å", "energy_meV_per_magnetic_atom": 161}]}, "structure": {"cell": {"a": 6.785}, "sites": [["Mo", "12b", 0.0385, 0.127, 0.8007], ["Fe", "4a", 0.18, 0.18, 0.18], ["Pt", "4a", 0.5656, 0.5656, 0.5656], ["N", "4a", 0.8738, 0.8738, 0.8738]], "relaxed_in": "r²SCAN", "starting_structure": "a calculated one from the Materials Project"}, "ground_state": {"method": "r²SCAN", "program": "dft", "energy_above_hull_meV_per_atom": 0}, "notes_on_the_results": {"notes": ["By their coarse meshes of k-points, the list's energies can be several meV off.", "The polarisation is averaged over about 0.1 eV, and is negative since it favours the minority spin.", "This is the lowest state found from eight collinear starts. The list's distances and energies, per Fe, are from rougher runs with fewer k-points, on the structure relaxed from parallel spins. With the two compared states relaxed and with the full k-points, the best other state lies 77 meV per Fe higher. The list leaves out further states, from +162 up."]}}